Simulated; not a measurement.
{"formula": "Tl3La2DySe6", "space_group": "C2/m", "property": "refractive index and optical absorption", "method": {"name": "r²SCAN+rVV10 by independent particles, moved to HSE06's gap, without excitons, local fields, phonons or spin–orbit coupling", "program": "our DFT code", "known_error": "We have no test with 4f electrons held in the core, and in our tests on 54 other crystals with direct gaps over 1.2 eV, it missed the refractive index measured below the gap by 3% on average."}, "notes": ["If p, d or f levels of Tl form a band edge, spin–orbit coupling mixes them, which can brighten a weak or forbidden transition, though not one that parity forbids, and can shrink the spread between polarisations. The 4f electrons of Dy are held in the core, so every transition from or to them is missing, and the real crystal can absorb light below these onsets. r²SCAN+rVV10 misplaces the f levels of La, so the transitions from or to them are unreliable.", "The onsets share the error of HSE06's gap. In our tests on six semiconductors with 4f electrons in the core, HSE06's gap was narrower than the measured one, mostly an edge of absorption, by 0.35 eV on average and by up to 0.6.", "Coordinates of k are in the reciprocal axes of the conventional cell.", "The remaining notes are on the crystal's structure and ground state.", "Dy is calculated as trivalent, with its 4f electrons held in the core, so their moment and levels are left out. Its PAW file is pslibrary's, regenerated with an added f projector that was set by agreement with VASP.", "The gap in r²SCAN+rVV10 is typically 20 to 30% too narrow, by our tests.", "The ground state's values with spin–orbit coupling are our DFT code's without it, plus the changes that VASP finds in r²SCAN, since our DFT code can't add it with our PAW files that hold 4f electrons in the core."], "caution": "Some of these results are doubtful; see the notes after them.", "values": {"refractive_index_at_long_wavelengths": 2.68, "electronic_permittivity": 7.19, "refractive_index_at_589_nm": 2.93, "refractive_index_at_589_nm_by_polarisation": {"along b": 2.91, "along a": 2.91, "perpendicular to the ab plane": 2.96}, "birefringence_at_long_wavelengths": 0.036, "birefringence_at_589_nm": 0.048, "abbe_number": null, "onset_of_direct_absorption_at_1_per_μm_eV": 2.87, "onset_above_band_gap_eV": 0.98, "onset_of_direct_absorption_at_10_per_μm_eV": 3.5, "direct_absorption_at_589_nm_per_μm": 0, "efficiency_of_an_ideal_solar_cell_0.5_μm_thick_by_direct_absorption_percent": 4.3}, "structure": {"cell": {"a": 7.453, "b": 12.897, "c": 8.026, "beta": 107.99}, "sites": [["Tl", "2a", 0, 0, 0], ["Tl", "4g", 0, 0.3315, 0], ["La", "4h", 0, 0.1665, 0.5], ["Dy", "2d", 0, 0.5, 0.5], ["Se", "4i", 0.2511, 0, 0.7142], ["Se", "8j", 0.2304, 0.3399, 0.7105]], "relaxed_in": "r²SCAN+rVV10", "starting_structure": "a calculated one from the Alexandria database"}, "ground_state": {"method": "r²SCAN+rVV10", "program": "our DFT code", "energy_above_hull_meV_per_atom": 5, "magnetic_order_without_4f_moments": "none"}, "notes_on_the_results": {"notes": ["Every transition is moved up by 0.33 eV, which makes the least direct gap 2.32 eV, as in HSE06. The band gap in HSE06 is 1.89 eV, and without phonons nothing is absorbed between the two.", "The transition across r²SCAN+rVV10's least direct gap, at the zone-boundary point k = (0, 0, 0.5), is weak: its Kane energy 2|p|²/m is 0.19 eV, as a mean over polarisations. The first transition at that point whose mean Kane energy is 1 eV or more lies 1.09 eV higher.", "Direct absorption that is under 1 per μm, but can still matter in a thick piece, begins at the least direct gap of 2.32 eV.", "Some polarisation reaches 1 per μm at 2.83 eV, and at 3.01 eV all of them do, a spread of 0.17 eV. The first polarisation lies nearly perpendicular to the ab plane and the last along b, 90° apart.", "Up to 9 eV, the mean ε₂, smoothed by 0.1 eV, has a peak of 14 at 5.2 eV.", "The mean index rises by 0.2265 from 656 to 486 nm, for an Abbe number of 8.5, which doesn't count, since the crystal absorbs at or near those wavelengths.", "Sunlight (AM1.5G) offers 17.2 mA/cm² above the band gap of 1.89 eV, of which a film 500 nm thick on a mirror, with no reflection at its front, absorbs 3.0 by direct transitions. With only the radiative loss of a perfect absorber with that gap, a film's efficiency would be 4.3%. With so indirect a gap a real film also absorbs with a phonon's help, as silicon does, and could be far more efficient.", "Spin–orbit coupling, which is left out, narrows the least direct gap by an estimated 0.10 eV, and may move the onsets by as much."]}, "run_times": {"this_property": ["Our DFT code, HSE06 single point with band energies (12 atoms, 3×3×3 k-mesh, bands at 10 k-points): 2.5 min on 16 vCPUs (AMD EPYC).", "Our DFT code, r²SCAN+rVV10 single point with independent-particle optics (12 atoms, 48 k-points, 178 bands, k·p interpolation between the k-points): 3.9 min on 4 vCPUs (Intel Xeon).", "Our DFT code, r²SCAN+rVV10 single point with independent-particle optics (12 atoms, 48 k-points, 1 k-point for the optics, 53 empty bands): 81 s on 4 vCPUs (Intel Xeon).", "Together these used 61 vCPU-minutes."]}}